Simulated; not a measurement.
{"property": "binding of a point defect to a dislocation", "host": "GaN", "host_structure": "wurtzite", "dislocation": "threading edge (a-type) dislocation", "burgers_vector": "1/3⟨11-20⟩, 3.18 Å long", "line": "[0001]", "glide_plane": "{1-100}", "form": "5/7 ring (rings as seen along the line)", "defect": "O in place of N", "series": ["Substitutes for N, and its vacancy, at the threading edge (a-type) dislocation (5/7 ring) in GaN, by defect", "O in place of N at the dislocations of GaN, by dislocation"], "definition": "The defect's energy in the perfect crystal less that at its best place found at the core, each over the same cell without it, so that a positive value means attraction. The defect is defined by the atoms added and removed, and may take any shape. The main value has the Fermi level 51% of the way up each method's own gap, which is about as near to the middle as the clean cores stay neutral in HSE06, and on each side the charge that HSE06 makes stable there, among those found. The cores' own bands keep their filling.", "cell": "A periodic cell of 680 atoms, 10.4 Å long along the line, has two straight dislocations of opposite sign. Each lies 17 Å from the nearest other, and the cell was strained to cancel its mean stress, except along the line. One dislocation takes the defect.", "method": "Plane-wave PAW DFT in our DFT code, at 0 K, with no vibrations or spin–orbit coupling. Every run has a cutoff of 330 eV (the middle of its fade, and below the program's default for many elements) and Gaussian smearing of 0.01 eV. r²SCAN relaxed the structures, at its own lattice. The values in HSE06 and a dielectric-dependent r²SCAN hybrid (18.4% exact exchange, which is 1/ε∞ in r²SCAN) are single points on those. Each supercell's energy follows our DFT code's search for lower electronic states, magnetic ones included. The reference is a perfect supercell of 672 atoms with the same length along the line. Forces are under 0.02 eV/Å, at the k-point (¼, ¼, ¼). Charged cells have Kumagai and Oba's correction, with r²SCAN's static permittivity (a mean of 9.9), and the two cells are aligned by the potential at the atoms farthest from the cores. A charge counts only where our own test finds its carriers bound to the defect, and not spread through the cell or along a core. A carrier that only a hybrid's own relaxation would trap is missed.", "search": "At the core the learned potential PET-MAD made 60 relaxations, from unlike sites and from random leaps. At each charge of the main search another learned potential relaxed 40 starts. DFT relaxed 16 structures: the lowest of those and some sites picked for their strain or bonding, and at other charges its own lowest and some with a bond opened. The perfect crystal was searched likewise, with 3 in DFT.", "known_errors": "This kind of calculation missed its small check against measurements. In Si, r²SCAN binds neutral O 44% and neutral B 90% more strongly than measured, and neutral Au 53% more weakly, though measurements average over sites. A weaker check of sites, mostly against images of nitride alloys, passed with 9 of 10: in eight cases in GaN, AlN and diamond (four from one experiment) r²SCAN puts the solute on the observed side of the core, as its size alone would, and in GaN it picks the dislocation that gathers more Al, but not the one that gathers more Mg. Binding energies in other hosts, and the charge levels, are unchecked. In 15 repeats, a cell with 1.8 times the atoms changed r²SCAN's binding by 0.025 eV (3%) on average, and by up to 0.08 eV (20%) for a charged dopant in GaAs. In 5, a longer line changed it by 0.016 eV (1%) on average. In 29 random cases, two searches from different seeds, one twice as wide and neither with exchanges of atoms, gave main values within 0.05 eV in 25. For a vacancy and an interstitial in SiC they differed by 0.6 and 0.7 eV (19 and 66%). In 6 cases the energy at some charge differed by over 0.1 eV, so the other charges and the levels are less sure. On 67 bindings in 14 semiconductors, r²SCAN in VASP differed by 0.024 eV (2%) on average, and at most by 0.18 eV (43%), for Cu in InP. That leaves out five in which VASP ended in another spin state, and those in which it gave no value. In 58 tests of r²SCAN, PBEsol and RPBE on small cells, these settings gave forces within 0.5% of those at 600 eV with the default cores.", "charge": {"at_the_core": 0, "in_the_perfect_crystal": 1}, "binding_energy_eV": {"r²SCAN": 1.29, "HSE06": 0.98, "dielectric-dependent r²SCAN hybrid": 1.3}, "agreement": "All find attraction. They span 0.32 eV, or 27% of their mean size.", "by_charge": {"+1": {"r²SCAN at the core": "3 Ga at 1.82–1.88 Å, 0.0 μB", "r²SCAN in the perfect crystal": "4 Ga at 2.03–2.04 Å, 0.0 μB", "binding_eV": {"r²SCAN": 1.02, "HSE06": 0.89}}, "0": {"r²SCAN at the core": "3 Ga at 1.85–1.90 Å, 1.0 μB", "r²SCAN in the perfect crystal": "leaves electrons in a band"}, "−1": {"r²SCAN at the core": "3 Ga at 1.83–1.94 Å, 0.0 μB", "r²SCAN in the perfect crystal": "leaves electrons in a band"}, "−3": {"r²SCAN at the core": "leaves electrons in a band", "r²SCAN in the perfect crystal": "not calculated"}}, "charge_levels": {"about": "Transitions between the charges that count, in eV above the perfect crystal's valence edge, so with no shallow, hydrogen-like ones. HSE06 has only the charges that r²SCAN makes stable in or near its gap, at the core or in the crystal. The core's are given only within the window in which the clean core stays neutral, as judged by the clean array's bands and by opening a bond to trap two carriers, with like trials of one.", "r²SCAN": {"crystal's_gap": 2.37, "in_the_perfect_crystal": "none found", "window": [1.14, 1.99], "at_the_core": {"0/−1": 1.69}, "binding_eV_with_the_Fermi_level_at_the_window's_ends": [1.22, 2.37]}, "HSE06": {"crystal's_gap": 3.21, "in_the_perfect_crystal": "none found", "window": [1.6, 2.8], "at_the_core": {"0/−1": 2.18}, "binding_eV_with_the_Fermi_level_at_the_window's_ends": [0.95, 2.77]}}, "by_place": {"about": "r²SCAN's binding at each unlike place that it relaxed, with the charge +1 there and in the perfect crystal.", "columns": ["x from the core's middle (Å)", "y", "the clean site's volume (% over the crystal's)", "nearest atoms", "binding (eV)"], "rows": [[-1.4, -0.2, -3.5, "3 Ga at 1.82–1.88 Å", 1.02], [1.5, -1.9, -7.0, "4 Ga at 1.91–2.09 Å", 0.55], [0.1, -2.9, -8.0, "4 Ga at 1.95–2.00 Å", 0.38], [-2.4, 1.2, -1.3, "4 Ga at 1.93–2.09 Å", 0.16], [-11.9, 1.6, -0.3, "4 Ga at 2.02–2.04 Å", 0.04, "between the dislocations"], [0.4, 3.8, 18.4, "3 Ga at 1.97–2.04 Å", -0.01], [-0.6, -0.1, -3.5, "1 N at 1.58 Å", -0.7]]}, "structures_in_r²SCAN": {"about": "Of the main states. Atoms are given in Å from the guest, with z along the line, and at the core y normal to {1-100}. The crystal's nearest neighbours are 1.95 Å apart. A Löwdin charge depends on its basis, and suits only a comparison of the two places.", "clean_core": {"period_ang": 5.18, "in_5.18_ang_of_line": {"rings_of_3_4_5_or_7_atoms": {"4": 1, "5": 2, "7": 2}, "atoms_without_their_four_usual_neighbours": {"Ga bonded to 1 Ga and 3 N": 2, "N bonded to 3 Ga and 1 N": 2}}, "shortest_and_longest_bonds_ang": {"Ga–N": [1.87, 2.1], "Ga–Ga": [2.23, 2.23], "N–N": [1.57, 1.57]}, "least_and_greatest_bond_angle_deg": [81, 135]}, "at_the_core": {"ang_from_the_core's_middle": 1.4, "side": "level with its middle", "clean_site's_Voronoi_volume_percent_over_the_crystal's": -3.5, "clean_site's_neighbours": {"Ga": 3, "N": 1}, "electron's_potential_energy_at_the_clean_site_over_the_far_atoms'_eV": -0.88, "nearest_atoms": "3 Ga at 1.85–1.90 Å", "ang_off_its_site": 0.66, "host_atoms_that_moved_over_0.3_bonds": 1, "Lowdin_charge_e": -0.7, "moment_added_to_the_cell_muB": 1.0, "guest's_Hirshfeld_moment_muB": 0.01, "atoms": ["O 0.00 0.00 0.00", "Ga -1.02 1.37 0.70", "Ga -0.02 -1.72 0.71", "Ga 0.30 0.12 -1.87", "N -2.68 0.51 0.05", "N 2.81 0.06 -0.04", "N -1.58 -2.55 0.03", "N -0.96 1.37 -2.54", "N 1.43 -2.70 0.00", "N -0.01 -1.64 -2.58", "N -0.03 -1.64 2.60", "N -1.05 1.39 2.63", "N -0.43 3.14 0.08", "Ga 0.32 0.19 3.16", "Ga 2.65 0.13 -1.87", "Ga -2.91 -1.34 0.70", "Ga -2.64 0.51 -1.90", "Ga 2.86 -1.65 0.69", "Ga -1.54 -2.51 -1.89"]}, "in_the_perfect_crystal": {"nearest_atoms": "4 Ga at 2.03–2.04 Å", "ang_off_its_site": 0.0, "host_atoms_that_moved_over_0.3_bonds": 0, "Lowdin_charge_e": -0.66, "moment_added_to_the_cell_muB": 0.0, "charge_correction_eV": 0.06, "atoms": ["O 0.00 0.00 0.00", "Ga -1.66 0.96 0.66", "Ga 0.00 -1.92 0.66", "Ga 1.66 0.96 0.66", "Ga 0.00 0.00 -2.04", "N -1.59 0.92 -2.58", "N 1.59 0.92 -2.58", "N 0.00 -1.84 -2.58", "N 1.58 0.91 2.59", "N 0.00 -1.83 2.59", "N -1.58 0.91 2.59", "N 1.58 2.75 0.00", "N -1.58 2.75 0.00", "N -1.59 -2.74 0.00", "N 3.17 -0.01 0.00", "N -3.17 -0.01 0.00", "N 1.59 -2.74 0.00", "Ga 0.00 0.00 3.24"]}}, "run_times": ["r²SCAN relaxation of the host alone in the dipole's cell, with a search for lower electronic states, in our DFT code (680 atoms): 716 s on 32 vCPUs (AMD EPYC).", "a search of a defect's sites and shapes, with the learned potential PET-MAD, 2 runs (672 to 680 atoms): 331 to 426 s each on 16 vCPUs (AMD EPYC).", "r²SCAN relaxation of the defect in the dipole's cell, with a search for lower electronic states, in our DFT code, 15 runs (680 atoms): 910 to 2,705 s each on 32 vCPUs (AMD EPYC, Intel Xeon).", "relaxations with a learned potential, and not DFT, 7 runs (672 to 680 atoms): 5 to 14 s each on one shared H100.", "r²SCAN relaxation of the defect in the dipole's cell, with a search for lower electronic states, in our DFT code (680 atoms): 52 s on one H100.", "r²SCAN relaxation of the host after the guest has left, in the dipole's cell, with a search for lower electronic states, in our DFT code, 2 runs (680 atoms): 57 to 66 s each on one H100.", "r²SCAN relaxation of the host after the guest has left, in the dipole's cell, with a search for lower electronic states, in our DFT code (680 atoms): 2,200 s on 32 vCPUs (AMD EPYC).", "HSE06 single point of the defect in the dipole's cell, with a search for lower electronic states, in our DFT code, 3 runs (680 atoms): 95 to 99 s each on one H200.", "HSE06 single point of the host alone in the dipole's cell, with a search for lower electronic states, in our DFT code (680 atoms): 82 s on one H200.", "r²SCAN relaxation of carriers that the clean core traps, in the dipole's cell, with a search for lower electronic states, in our DFT code, 8 runs (680 atoms): 849 to 7,930 s each on 32 vCPUs (AMD EPYC, Intel Xeon).", "HSE06 single point of carriers that the clean core traps, in the dipole's cell, with a search for lower electronic states, in our DFT code (680 atoms): 81 s on one H200.", "HSE06 single point of carriers that the clean core traps, in the dipole's cell, with a search for lower electronic states, in our DFT code, which lacked memory, which ended unfinished, 2 runs: 1,115 to 1,373 s each on 60 vCPUs (Intel Xeon).", "HSE06 single point of carriers that the clean core traps, in the dipole's cell, with a search for lower electronic states, in our DFT code (680 atoms): 106 s on one H100.", "HSE06 single point of carriers that the clean core traps, in the dipole's cell, with a search for lower electronic states, in our DFT code (680 atoms): 3,462 s on 32 vCPUs (Intel Xeon).", "dielectric-dependent r²SCAN hybrid single point of the defect in the dipole's cell, with a search for lower electronic states, in our DFT code (680 atoms): 140 s on one H200.", "dielectric-dependent r²SCAN hybrid single point of the host alone in the dipole's cell, with a search for lower electronic states, in our DFT code (680 atoms): 101 s on one H200.", "r²SCAN relaxation of the host alone in the perfect supercell, with a search for lower electronic states, in our DFT code (672 atoms): 531 s on 32 vCPUs (AMD EPYC).", "r²SCAN relaxation of the defect in the perfect supercell, with a search for lower electronic states, in our DFT code, 3 runs (672 atoms): 925 to 2,158 s each on 32 vCPUs (AMD EPYC, Intel Xeon).", "HSE06 single point of the defect in the perfect supercell, with a search for lower electronic states, in our DFT code (672 atoms): 81 s on one H100.", "HSE06 single point of the host alone in the perfect supercell, with a search for lower electronic states, in our DFT code (672 atoms): 81 s on one H100.", "dielectric-dependent r²SCAN hybrid single point of the defect in the perfect supercell, with a search for lower electronic states, in our DFT code (672 atoms): 105 s on one H100.", "dielectric-dependent r²SCAN hybrid single point of the host alone in the perfect supercell, with a search for lower electronic states, in our DFT code (672 atoms): 99 s on one H200."]}